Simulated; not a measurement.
{"formula": "Mo3S3I", "space_group": "R-3", "property": "band gap", "method": {"name": "HSE06, without phonons or spin–orbit coupling", "program": "dft", "known_error": "In our tests HSE06 left no gap in two magnets that are measured to have one of about 1 eV or more."}, "notes": ["The calculation keeps the crystal's symmetry, so it could miss a gap that needs orbitals or charges to order, or atoms to pair.", "Spin–orbit coupling, which is left out, can open a gap in a partly filled 4d or 5d shell.", "An atomic sphere holds only a third to three quarters of a 4d or 5d ion's spin."], "caution": "The crystal's structure or ground state is in some doubt; see the notes after the results.", "values": {"band_gap_eV": 0.0, "sizes_of_the_largest_moments_within_atomic_spheres_μB": {"Mo": 0.18}}, "measured": ["Measured: band gap 0 eV (a metal, no gap)."], "structure": {"cell": {"a": 9.816, "c": 10.514}, "sites": [["Mo", "18f", 0.0107, 0.1652, 0.3975], ["S", "18f", 0.0341, 0.392, 0.2616], ["I", "6c", 0, 0, 0.1775]], "relaxed_in": "r²SCAN", "starting_structure": "a calculated one from the Materials Cloud three-dimensional crystals database, as copied in the data set Massive Atomic Diversity"}, "ground_state": {"method": "r²SCAN", "program": "dft", "energy_above_hull_meV_per_atom": 14, "band_gap_eV": 0.0, "band_gap_with_spin_orbit_eV": 0.0, "magnetic_order": "ferromagnetic", "kind_of_order_is_decided_in_this_method": false}, "notes_on_the_results": {"notes": ["It isn't counted as a half-metal in HSE06: the majority spin has a gap of 1.79 eV, but the Fermi level lies at or beyond its lower edge.", "The remaining notes are on the crystal's structure and ground state.", "The magnetic order is undecided, since the lowest states are too close to rank with confidence. DFT often gives a metal weak moments that the real one lacks, so this one's may not be real."]}, "run_times": {"this_property": ["HSE06 single point with band energies, 2 runs (14 atoms, 54 k-points, bands at 10 k-points, spin-polarised): 10 to 17 min each on 16 vCPUs (AMD EPYC).", "PBEsol+U single point, 3 runs (14 atoms, 3×3×3 k-mesh, spin-polarised): 8 to 19 s each on 4 vCPUs (AMD EPYC), summing to 45 s.", "PBEsol+U search for the lowest filling of the orbitals (14 atoms, 3×3×3 k-mesh, spin-polarised, light settings): 6.6 min on 4 vCPUs (AMD EPYC).", "PBEsol+U single point (14 atoms, 3×3×3 k-mesh, spin-polarised): 3.7 min on 4 vCPUs (AMD EPYC).", "Together these used 7.9 vCPU-hours."]}}